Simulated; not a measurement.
{"formula": "Ba3Ga2(HPO3)6", "space_group": "R-3", "property": "orbital make-up of the electronic states", "method": {"name": "r²SCAN, with Löwdin's projections of the states", "program": "our DFT code", "known_error": "In our tests on 61 crystals, our DFT code and VASP agreed within 0.05 eV on a centre and 1 point on a share nine times in ten, but another choice of orbitals often changes a share by 10 to 60% of itself, and typically moves a centre by 0.1 eV, or by 0.3 for an early metal's d and 0.7 for a metal's p."}, "notes": ["Our DFT code projects the states on free atoms' orbitals, made orthogonal by Löwdin's method, and our own script averages over energy, so counts and shares are approximate.", "A shell's centre is the mean energy of the middle 80% of its filled states, over all its element's atoms, and its marks are the means around their 10% and 90% points. Its count includes its share of the bonds, so a formally empty shell has one too.", "What a shell has below the lowest energy that is counted, as in the 2s bands of N, O and F, is left out, so its count can be short.", "Energies are from the valence-band top, and states are counted down to −12 eV, or −17 for Ba 5p and Ga 4s. A shell may have gaps between its marks, so its centre is a mean and needn't be a level. Weight in a distant band can pull a mark far out, and the centre too.", "The shares of the highest filled and the lowest empty state are means over any states that are degenerate with them. Those within 0.3 eV can differ, since a flatter band nearby can outweigh that state.", "The empty d shell of Ba is projected on for the shares, and not for the counts.", "The d shell of Ba is wide enough to take in part of the neighbours' states, so its weight in the filled states can be too high.", "These states are calculated without spin–orbit coupling, which would split Ba 5p.", "The remaining notes are on the crystal's structure and ground state.", "The gap in r²SCAN is typically 20 to 30% too narrow, by our tests."], "caution": "Some of these results are doubtful; see the notes after them.", "structure": {"cell": {"a": 15.739, "c": 12.699}, "sites": [["Ba", "18f", 0.0088, 0.2606, 0.9176], ["Ga", "3a", 0, 0, 0], ["Ga", "9e", 0.5, 0, 0], ["H", "18f", 0.027, 0.8806, 0.5655], ["H", "18f", 0.0345, 0.9311, 0.7565], ["P", "18f", 0.0202, 0.1512, 0.1795], ["P", "18f", 0.0515, 0.8067, 0.5533], ["O", "18f", 0.0236, 0.5241, 0.2828], ["O", "18f", 0.0369, 0.2896, 0.4046], ["O", "18f", 0.0467, 0.8109, 0.855], ["O", "18f", 0.0593, 0.1192, 0.0848], ["O", "18f", 0.0592, 0.7941, 0.4346], ["O", "18f", 0.1074, 0.8879, 0.2431]], "relaxed_in": "r²SCAN", "starting_structure": "a measured one from the Crystallography Open Database"}, "values": {"filled_shells": {"Ba 5p": {"electrons_per_atom": 6.0, "centre_eV": -9.89, "lower_mark_eV": -10.0, "upper_mark_eV": -8.6}, "Ga 4s": {"electrons_per_atom": 0.5, "centre_eV": -7.38, "lower_mark_eV": -9.1, "upper_mark_eV": -3.6}, "Ga 4p": {"electrons_per_atom": 0.8, "centre_eV": -5.14, "lower_mark_eV": -8.2, "upper_mark_eV": -2.2}, "H 1s": {"electrons_per_atom": 1.1, "centre_eV": -3.67, "lower_mark_eV": -7.9, "upper_mark_eV": -0.5}, "P 3p": {"electrons_per_atom": 1.5, "centre_eV": -5.01, "lower_mark_eV": -7.3, "upper_mark_eV": -2.9}, "O 2p": {"electrons_per_atom": 5.1, "centre_eV": -2.32, "lower_mark_eV": -6.0, "upper_mark_eV": -0.4}}, "shares_within_0.3_eV_of_the_valence_band_top_percent": {"O 2p": 93, "H 1s": 3, "Ba 5d": 1, "the rest": 2}, "shares_within_0.3_eV_of_the_conduction_band_bottom_percent": {"H 1s": 25, "O 2p": 7, "Ga 4s": 6, "P 3p": 5, "Ba 5d": 3, "Ga 4p": 1, "the rest": 53}, "shares_of_the_highest_filled_state_percent": {"O 2p": 97, "the rest": 2}, "shares_of_the_lowest_empty_state_percent": {"H 1s": 21, "Ga 4s": 12, "O 2p": 5, "Ba 5d": 3, "P 3p": 1, "the rest": 57}}, "ground_state": {"method": "r²SCAN", "program": "our DFT code", "energy_above_hull_meV_per_atom": 0, "magnetic_order": "none"}, "notes_on_the_results": {"notes": ["The highest energy at which Ba 5p holds most of the states is −9.76 eV, and the next band begins 0.35 eV above that.", "The rest of the states lies in shells that aren't named, such as most elements' outer s, or in no orbital, as between the atoms. At the conduction-band bottom it is so large that the named shells are a poor description. Most metals' empty p shells aren't projected on, so their neighbours' counts and shares take in part of that weight."]}, "run_times": {"this_property": ["Our DFT code, r²SCAN single point with density of states, 2 runs (70 atoms, 3×3×3 k-mesh, 6×6×6 k-mesh for the density of states): 2.1 to 2.6 min each on 16 vCPUs (AMD EPYC).", "Of these, the runs added for the analysis of the shells (methods run: r²SCAN) used 42 vCPU-minutes.", "Of these, the runs added for the analysis of the band edges (methods run: r²SCAN) used 34 vCPU-minutes.", "A calculation may also rest on runs that weren't added for it."]}}